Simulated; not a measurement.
{"formula": "NdCoC2", "space_group": "Cc", "property": "Bader charges", "method": {"name": "r²SCAN, with Bader's analysis of the density", "program": "our DFT code", "known_error": "In our tests on ten compounds of lanthanides with 4f in the core, our DFT code's charge on the lanthanide was 0.03 to 0.08 e higher than VASP's, and no other element's differed by more."}, "notes": ["A Bader charge is not an oxidation state: in a salt it's usually smaller, and in an alloy it also counts how the atoms share the space.", "Our own script averages the atoms' charges, and gives any maximum of the density on a bond between two like atoms of a non-metal or metalloid to those atoms.", "Electrons between the atoms, as in an electride, count as an atom's unless the density has a maximum there.", "The remaining notes are on the crystal's structure and ground state.", "Nd is calculated as trivalent, with its 4f electrons held in the core, so their moment and levels are left out. Its PAW file is pslibrary's, regenerated with an added f projector that was set by agreement with VASP."], "caution": "The crystal's structure or ground state is in some doubt; see the notes after the results.", "values": {"mean_charges_e": {"Nd": 1.73, "Co": 0.15, "C": -0.94}, "mean_basin_volumes_Å3": {"Nd": 17.3, "Co": 12.8, "C": 10.8}}, "structure": {"cell": {"a": 5.352, "b": 5.358, "c": 7.361, "beta": 101.84}, "sites": [["Nd", "4a", 0, 0.0731, 0], ["Co", "4a", 0.0567, 0.4293, 0.6949], ["C", "4a", 0.3295, 0.1803, 0.7731], ["C", "4a", 0.4828, 0.0757, 0.9268]], "relaxed_in": "r²SCAN", "starting_structure": "a calculated one from the Materials Project"}, "ground_state": {"method": "r²SCAN", "program": "our DFT code", "energy_above_hull_meV_per_atom": 0, "magnetic_order_without_4f_moments": "antiferromagnetic", "kind_of_order_is_decided_in_this_method": false}, "notes_on_the_results": {"notes": ["The remaining notes are on the crystal's structure and ground state.", "The magnetic order is undecided, since the lowest states are too close to rank with confidence. Only some starts reach its moments, and DFT often gives such a metal moments that the real one lacks, so this one's may not be real."]}, "run_times": {"this_property": ["Our DFT code, r²SCAN single point with Bader charges (16 atoms, 432 k-points, spin-polarised): 66 s on 16 vCPUs (AMD EPYC)."]}}